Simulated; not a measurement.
{"formula": "MnIr4Al3", "space_group": "Pmmm", "property": "magnetic moments under pressure", "method": {"name": "r²SCAN, from cells of slightly less and more volume with the shape and atoms relaxed, at 0 K", "program": "dft", "known_error": "In our tests of r²SCAN on three strongly magnetic metals, the net moment's fall with pressure was within 12% of the measured one in two of them, but three times too small in YFe₂, and in 29 crystals whose d ln m/d ln V was 1 or more, another meta-GGA found no magnetic order in half, and typically differed by a factor of two in the rest."}, "notes": ["The values leave out spin–orbit coupling.", "The remaining notes are on the crystal's structure and ground state.", "r²SCAN can give a metal moments that are too large, or that the real one lacks, and can choose the wrong order."], "caution": "The crystal's structure or ground state is in some doubt; see the notes after the results.", "structure": {"cell": {"a": 2.991, "b": 4.259, "c": 8.512}, "sites": [["Mn", "1a", 0, 0, 0], ["Ir", "1f", 0.5, 0.5, 0], ["Ir", "1h", 0.5, 0.5, 0.5], ["Ir", "2s", 0.5, 0, 0.2562], ["Al", "1c", 0, 0, 0.5], ["Al", "2r", 0, 0.5, 0.248]], "relaxed_in": "r²SCAN", "starting_structure": "a calculated one from the Alexandria database"}, "values": {"log_moment_slope_with_log_volume": 0.49, "hydrostatic_bulk_modulus_GPa": 240}, "ground_state": {"method": "r²SCAN", "program": "dft", "energy_above_hull_meV_per_atom": 6, "magnetic_order": "antiferromagnetic"}, "notes_on_the_results": {"notes": ["With 2% less and more volume (steps of 0.02 in ln V), and the shape and atoms relaxed, in the same magnetic order, the pressure changes by +5.03 and −4.59 GPa, which is a bulk modulus of 240 GPa. Each 1% of volume changes a by 0.33%, b by 0.34% and c by 0.33%.", "The integral of the spin density's size, which is 0.57 μB per atom, changes by −1.00% when squeezed and by +0.97% when stretched, so d ln m/d ln V is 0.49.", "The remaining notes are on the crystal's structure and ground state.", "In its magnetic order, a distortion shifts atoms by up to 0.01 Å, which is averaged out in the structure that is given."]}, "run_times": {"this_property": ["r²SCAN relaxation in a fixed cell, 8 runs (32 atoms, 192 k-points, spin-polarised): from 59 s (2 steps) to 2.6 min (4 steps) on 16 vCPUs (AMD EPYC), summing to 14 min."]}}